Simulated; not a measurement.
{"formula": "Ba6N3ClF2", "space_group": "P-3m1", "property": "refractive index and optical absorption", "method": {"name": "r²SCAN+rVV10 by independent particles, moved to HSE06's gap, without excitons, local fields, phonons or spin–orbit coupling", "program": "dft", "known_error": "In our tests on 54 crystals with direct gaps over 1.2 eV, it missed the refractive index measured below the gap by 3% on average, while Abbe numbers were about a quarter too high, and absorption near the edge was often only half the measured."}, "notes": ["The onsets share the error of HSE06's gap. In our tests on 150 semiconductors to which it gave 1 to 4 eV, HSE06 missed the measured gap by 0.3 eV on average, and was up to about 1 eV too narrow in ionic ones.", "The remaining notes are on the crystal's structure and ground state.", "The gap in r²SCAN+rVV10 is typically 20 to 30% too narrow, by our tests."], "caution": "Some of these results are doubtful; see the notes after them.", "values": {"refractive_index_at_long_wavelengths": 2.19, "electronic_permittivity": 4.79, "refractive_index_at_589_nm": 2.43, "refractive_index_at_589_nm_by_polarisation": {"across c": 2.45, "along c": 2.38}, "birefringence_at_long_wavelengths": 0.001, "birefringence_at_589_nm": 0.066, "abbe_number": null, "onset_of_direct_absorption_at_1_per_μm_eV": 2.11, "onset_above_band_gap_eV": 0.26, "onset_of_direct_absorption_at_10_per_μm_eV": 2.96, "direct_absorption_at_589_nm_per_μm": 0.96, "efficiency_of_an_ideal_solar_cell_0.5_μm_thick_by_direct_absorption_percent": 19.7}, "structure": {"cell": {"a": 4.009, "c": 20.708}, "sites": [["Ba", "2c", 0, 0, 0.2424], ["Ba", "2d", "1/3", "2/3", 0.0721], ["Ba", "2d", "1/3", "2/3", 0.6135], ["N", "1a", 0, 0, 0], ["N", "2d", "1/3", "2/3", 0.3145], ["Cl", "1b", 0, 0, 0.5], ["F", "2d", "1/3", "2/3", 0.8427]], "relaxed_in": "r²SCAN+rVV10", "starting_structure": "a calculated one, made by putting other elements into a structure from the Materials Project or the Crystallography Open Database and relaxing it with the learned potential PET-OMat"}, "ground_state": {"method": "r²SCAN+rVV10", "program": "dft", "energy_above_hull_meV_per_atom": 2, "magnetic_order": "none"}, "notes_on_the_results": {"notes": ["Every transition is moved up by 0.74 eV, which makes the least direct gap 1.85 eV, as in HSE06. That is also its band gap.", "The transition across r²SCAN+rVV10's least direct gap, at M, is weak: its Kane energy 2|p|²/m is 0.03 eV, as a mean over polarisations (0.02 across c and 0.04 along c). No transition at that point up to 3.0 eV higher has a mean Kane energy of 1 eV.", "Some polarisation reaches 1 per μm at 2.02 eV, and at 2.11 eV all of them do, a spread of 0.09 eV. By axis, it is first reached at 2.11 eV across c and 2.02 eV along c.", "Up to 9 eV, the mean ε₂, smoothed by 0.1 eV, has peaks of 4.8 at 4.9 eV, 4.4 at 6.4 eV and 5.2 at 7.8 eV.", "Light of 589 nm lies above the direct gap, so the index there is the real part of a complex one, which we haven't tested and which can change fast with the wavelength. The mean index rises by 0.1253 from 656 to 486 nm, for an Abbe number of 11.4, which doesn't count, since the crystal absorbs at or near those wavelengths.", "Sunlight (AM1.5G) offers 18.2 mA/cm² above the band gap of 1.85 eV, of which a film 500 nm thick on a mirror, with no reflection at its front, absorbs 13.9. With only the radiative loss of a perfect absorber with that gap, a film's efficiency would be 19.7%."]}, "run_times": {"this_property": ["HSE06 single point with band energies (12 atoms, 98 k-points, bands at 4 k-points): 20 s on 16 vCPUs (AMD EPYC).", "r²SCAN+rVV10 single point with independent-particle optics (12 atoms, 98 k-points, 132 bands, k·p interpolation between the k-points): 30 s on 4 vCPUs (AMD EPYC).", "r²SCAN+rVV10 single point with independent-particle optics (12 atoms, 98 k-points, 1 k-point for the optics, 49 empty bands): 23 s on 4 vCPUs (AMD EPYC).", "Together these used 8.9 vCPU-minutes."]}}